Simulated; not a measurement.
{"formula": "BiSc3S6", "space_group": "P2_1/m", "property": "refractive index and optical absorption", "method": {"name": "r²SCAN with spin–orbit coupling, by independent particles, with the shift that would give HSE06's gap without the coupling, and without excitons, local fields or phonons", "program": "dft", "known_error": "In our tests it missed 15 measured gaps of compounds of Tl, Pb or Bi by 0.4 eV on average, mostly too low, and eight refractive indices were 4% too high."}, "notes": ["Each transition is smeared by 0.1 eV, which limits how well an onset is placed.", "The remaining notes are on the crystal's structure and ground state.", "Without spin–orbit coupling, the gap in r²SCAN of a compound of Pb, Bi or Po can be far wider than the real one, as it is in PbTe and Bi₂Te₃.", "With spin–orbit coupling a gap in r²SCAN is usually too narrow, so it needn't be nearer the real one than the gap without."], "values": {"refractive_index_at_long_wavelengths": 3.0, "electronic_permittivity": 9.02, "refractive_index_at_589_nm": 3.47, "refractive_index_at_589_nm_by_polarisation": {"at 50° from a": 3.37, "along b": 3.51, "at 30° from c": 3.52}, "birefringence_at_long_wavelengths": 0.075, "birefringence_at_589_nm": 0.149, "abbe_number": null, "onset_of_direct_absorption_at_1_per_μm_eV": 2.25, "onset_above_band_gap_eV": 0.11, "onset_of_direct_absorption_at_10_per_μm_eV": 2.66, "direct_absorption_at_589_nm_per_μm": 0, "efficiency_of_an_ideal_solar_cell_0.5_μm_thick_by_direct_absorption_percent": 16.2}, "structure": {"cell": {"a": 10.748, "b": 3.813, "c": 10.882, "beta": 109.63}, "sites": [["Bi", "2e", 0.0355, 0.25, 0.1917], ["Sc", "2e", 0.1607, 0.25, 0.5858], ["Sc", "2e", 0.4416, 0.25, 0.337], ["Sc", "2e", 0.6693, 0.25, 0.9953], ["S", "2e", 0.1223, 0.25, 0.97], ["S", "2e", 0.3911, 0.25, 0.5576], ["S", "2e", 0.4801, 0.25, 0.1144], ["S", "2e", 0.7215, 0.25, 0.7715], ["S", "2e", 0.7976, 0.25, 0.247], ["S", "2e", 0.9197, 0.25, 0.5837]], "relaxed_in": "r²SCAN", "starting_structure": "a calculated one from the Alexandria database"}, "ground_state": {"method": "r²SCAN", "program": "dft", "energy_above_hull_meV_per_atom": 47, "magnetic_order": "none"}, "notes_on_the_results": {"notes": ["Every transition is moved up by 0.59 eV, which without the coupling would make the least direct gap 2.45 eV, as in HSE06. The coupling narrows r²SCAN's least direct gap by 0.21 eV, to 1.65 eV, which the shift makes 2.24 eV. It narrows r²SCAN's band gap by 0.28 eV, and the same change turns the 2.43 eV in HSE06 into 2.14 eV.", "The polarisations' onsets lie close together: their spread, from where one reaches 1 per μm to where all do, is 0.07 eV.", "Up to 9 eV, the mean ε₂, smoothed, has a peak of 14 at 4.1 eV.", "The mean index rises by 0.5048 from 656 to 486 nm, for an Abbe number of 4.9, which doesn't count, since the crystal absorbs at or near those wavelengths.", "Sunlight (AM1.5G) offers 11.6 mA/cm² above the band gap of 2.14 eV, of which a film 500 nm thick on a mirror, with no reflection at its front, absorbs 9.6 by direct transitions. With only the radiative loss of a perfect absorber with that gap, a film's efficiency would be 16.2%.", "Without the coupling, by the same functional and shift, absorption would reach 1 per μm at 2.81 eV, which is 0.38 eV above its band gap of 2.43 eV; the spread between polarisations would be 0.20 eV; the index at 589 nm would be 3.25; a film's efficiency would be 7.4%.", "HSE06's own gap with the coupling is 1.97 eV, where this spectrum takes 2.14."]}, "run_times": {"this_property": ["r²SCAN single point (20 atoms, 24 k-points): 12 s on 4 vCPUs (AMD EPYC).", "HSE06 single point with band energies (20 atoms, 30 k-points, bands at 4 k-points): 38 s on 16 vCPUs (AMD EPYC).", "r²SCAN+SOC single point with band energies (20 atoms, 24 k-points, with a search for the band edges over many further k-points): 30 s on 16 vCPUs (AMD EPYC).", "r²SCAN+SOC single point with independent-particle optics (20 atoms, 70 k-points, 560-point k-mesh for the optics, 220 empty bands): 30 min on 32 vCPUs (AMD EPYC).", "r²SCAN single point with independent-particle optics (20 atoms, 70 k-points, 560-point k-mesh for the optics, 110 empty bands): 2.4 min on 16 vCPUs (AMD EPYC).", "r²SCAN single point with independent-particle optics (20 atoms, 48 k-points, 110 empty bands): 11 min on 4 vCPUs (AMD EPYC).", "Together these used 18 vCPU-hours."]}}